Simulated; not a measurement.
{"formula": "Cu2TeSe", "space_group": "R3m", "property": "orbital make-up of the electronic states", "method": {"name": "r²SCAN, with Löwdin's projections of the states", "program": "our DFT code", "known_error": "In our tests on 61 crystals, our DFT code and VASP agreed within 0.05 eV on a centre and 1 point on a share nine times in ten, but another choice of orbitals often changes a share by 10 to 60% of itself, and typically moves a centre by 0.1 eV, or by 0.3 for an early metal's d and 0.7 for a metal's p."}, "notes": ["Our DFT code projects the states on free atoms' orbitals, made orthogonal by Löwdin's method, and our own script averages over energy, so counts and shares are approximate.", "A shell's centre is the mean energy of the middle 80% of its filled states, over all its element's atoms, and its marks are the means around their 10% and 90% points. Its count includes its share of the bonds, so a formally empty shell has one too.", "Energies are from the Fermi level, and states are counted down to −12 eV, or −17 for Te 5s, Te 5p and Se 4p. A shell may have gaps between its marks, so its centre is a mean and needn't be a level. Weight in a distant band can pull a mark far out, and the centre too.", "Densities of states are of both spins, and are converged to about 5%, except beside narrow peaks and in dips. Those at the Fermi level are averaged over about 0.1 eV, so beside a steep edge they take in its tail.", "The rest of the states lies in shells that aren't named, such as most elements' outer s, or in no orbital, as between the atoms. Most metals' empty p shells aren't projected on, so their neighbours' counts and shares take in part of that weight.", "These states are calculated without spin–orbit coupling, which would split Se 4p and Te 5p."], "caution": "The crystal's structure or ground state is in some doubt; see the notes after the results.", "values": {"filled_shells": {"Cu 3d": {"electrons_per_atom": 9.6, "centre_eV": -2.7, "lower_mark_eV": -3.9, "upper_mark_eV": -1.3}, "Te 5s": {"electrons_per_atom": 1.8, "centre_eV": -11.4, "lower_mark_eV": -11.9, "upper_mark_eV": -7.5}, "Te 5p": {"electrons_per_atom": 4.5, "centre_eV": -2.91, "lower_mark_eV": -5.0, "upper_mark_eV": -0.4}, "Se 4p": {"electrons_per_atom": 4.8, "centre_eV": -3.19, "lower_mark_eV": -5.0, "upper_mark_eV": -0.6}}, "states_at_the_fermi_level_per_eV_per_atom": 0.8, "mean_states_per_eV_per_atom_in_ranges_from_the_fermi_level": {"−1.5 to 0 eV": 0.9, "−0.3 to 0 eV": 0.83, "0 to 0.3 eV": 0.73, "0 to 1.5 eV": 0.33}, "shares_at_the_fermi_level_percent": {"Te 5p": 37, "Cu 3d": 30, "Se 4p": 28, "the rest": 5}, "states_at_the_fermi_level_per_eV_per_atom_of_its_element": {"Cu 3d": 0.48, "Te 5s": 0.015, "Te 5p": 1.17, "Se 4p": 0.88}}, "structure": {"cell": {"a": 3.966, "c": 19.711}, "sites": [["Cu", "3a", 0, 0, 0], ["Cu", "3a", 0, 0, 0.4838], ["Te", "3a", 0, 0, 0.6133], ["Se", "3a", 0, 0, 0.1182]], "relaxed_in": "r²SCAN", "starting_structure": "a calculated one from the Alexandria database"}, "ground_state": {"method": "r²SCAN", "program": "our DFT code", "energy_above_hull_meV_per_atom": 30, "magnetic_order": "none"}, "notes_on_the_results": {"notes": ["Within 1.5 eV of the Fermi level the density of states, per eV and atom and averaged over about 0.1 eV, is highest (1.13) at −1.30 eV. It stays above half of that from −2.93 to +0.33 eV, which reaches beyond those 1.5 eV. Within 1.5 eV of the Fermi level it is lowest (0.005) at the upper end of that range.", "The remaining notes are on the crystal's structure and ground state.", "Another structure of this formula, one from Alexandria in space group I-42d, lies 5 meV per atom below the crystal."]}, "run_times": {"this_property": ["Our DFT code, r²SCAN single point with density of states (4 atoms, 11×11×11 k-mesh, 19×19×19 k-mesh for the density of states): 22 s on 16 vCPUs (AMD EPYC)."]}}